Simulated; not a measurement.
{"formula": "CsZnNpSe3", "space_group": "Cmcm", "property": "refractive index and optical absorption", "method": {"name": "r²SCAN+rVV10 by independent particles, moved to HSE06's gap, without excitons, local fields, phonons or spin–orbit coupling", "program": "dft", "known_error": "We have no test on magnets, and in our tests on 54 other crystals with direct gaps over 1.2 eV, it missed the refractive index measured below the gap by 3% on average."}, "notes": ["In a magnet one shift for all transitions is crude, and those within an ion's own shell, which colour many such crystals, are missing. With Np, spin–orbit coupling could lower the edge by anything from almost nothing to about 1.2 eV, and no value from this spectrum is corrected for that. If p, d or f levels of Np form a band edge, spin–orbit coupling mixes them, which can brighten a weak or forbidden transition, though not one that parity forbids, and can shrink the spread between polarisations. r²SCAN+rVV10 misplaces the f levels of Np, so the transitions from or to them are unreliable.", "Spin–orbit coupling, which is left out, splits a partly filled f shell, and may change the gap and this spectrum markedly.", "The onsets share the error of HSE06's gap. We have no test on such magnets, and in our tests on four magnetic dioxides of actinides HSE06 missed the measured gap by 0.3 eV on average.", "The remaining notes are on the crystal's structure and ground state.", "A partly filled 5f shell has several states in r²SCAN, and a calculation can end in one that is up to 0.1 eV per atom above the lowest, with another gap and another ranking of the magnetic orders.", "The ground state's moments on neptunium are the spins alone, without the orbital moments that spin–orbit coupling brings. The real moments on neptunium, and their order, may be quite different, or they may vanish.", "r²SCAN puts the filled 5f levels of neptunium too high and the empty ones too low, so the real gap may be much wider than r²SCAN's.", "With spin–orbit coupling a gap in r²SCAN+rVV10 is usually too narrow, so it needn't be nearer the real one than the gap without.", "r²SCAN+rVV10 can choose the wrong magnetic order, or give one to a crystal that really has none."], "caution": "The crystal's structure or ground state is in some doubt; see the notes after the results.", "structure": {"cell": {"a": 4.226, "b": 15.729, "c": 11.192}, "sites": [["Cs", "4c", 0, 0.2598, 0.25], ["Zn", "4c", 0, 0.5414, 0.25], ["Np", "4a", 0, 0, 0], ["Se", "4c", 0, 0.9458, 0.25], ["Se", "8f", 0, 0.3785, 0.5646]], "relaxed_in": "r²SCAN+rVV10", "starting_structure": "a calculated one from the Alexandria database"}, "values": {"refractive_index_at_long_wavelengths": 2.35, "electronic_permittivity": 5.54, "refractive_index_at_589_nm": 2.57, "refractive_index_at_589_nm_by_polarisation": {"along a": 2.84, "along b": 2.31, "along c": 2.57}, "birefringence_at_long_wavelengths": 0.293, "birefringence_at_589_nm": 0.531, "abbe_number": null, "onset_of_direct_absorption_at_1_per_μm_eV": 1.85, "onset_above_band_gap_eV": 0.11, "onset_of_direct_absorption_at_10_per_μm_eV": 2.32, "direct_absorption_at_589_nm_per_μm": 5.1, "efficiency_of_an_ideal_solar_cell_0.5_μm_thick_by_direct_absorption_percent": 24.4}, "ground_state": {"method": "r²SCAN+rVV10", "program": "dft", "energy_above_hull_meV_per_atom": 0, "magnetic_order": "ferromagnetic", "kind_of_order_is_decided_in_this_method": false}, "notes_on_the_results": {"notes": ["Every transition is moved up by 0.89 eV, which makes the least direct gap 1.78 eV, as in HSE06. The band gap in HSE06 is 1.74 eV, and without phonons nothing is absorbed between the two.", "The transition across r²SCAN+rVV10's least direct gap, at Γ, is forbidden or nearly so: its Kane energy 2|p|²/m is under 0.01 eV. The first transition at that point whose mean Kane energy is 1 eV or more lies 0.57 eV higher.", "Some polarisation reaches 1 per μm at 1.83 eV, and at 2.53 eV all of them do, a spread of 0.69 eV. By axis, it is first reached at 1.83 eV along a, 2.53 eV along b and 2.40 eV along c.", "Up to 9 eV, the mean ε₂, smoothed by 0.1 eV, has peaks of 1.9 at 2.4 eV, 7.5 at 5.9 eV and 7.2 at 8.0 eV.", "Light of 589 nm lies above the direct gap, so the index there is the real part of a complex one, which we haven't tested and which can change fast with the wavelength. The mean index doesn't rise from 656 nm to 486, where it is 2.74 and 2.48, so it has no Abbe number.", "Sunlight (AM1.5G) offers 21.3 mA/cm² above the band gap of 1.74 eV, of which a film 500 nm thick on a mirror, with no reflection at its front, absorbs 18.4. With only the radiative loss of a perfect absorber with that gap, a film's efficiency would be 24.4%.", "The remaining notes are on the crystal's structure and ground state.", "The magnetic order is undecided, since the lowest states are too close to rank with confidence."]}, "run_times": {"this_property": ["HSE06 single point with band energies, 2 runs (12 atoms, 24 k-points, bands at 4 k-points, spin-polarised): 8.2 to 14 min each on 16 vCPUs (Intel Xeon).", "PBEsol+U single point, 2 runs (12 atoms, 10 k-points, spin-polarised): 40 s to 3.6 min each on 4 vCPUs (Intel Xeon).", "PBEsol+U search for the lowest filling of the orbitals (12 atoms, 10 k-points, spin-polarised, light settings): 6.4 min on 4 vCPUs (Intel Xeon).", "r²SCAN+rVV10 single point with independent-particle optics, 2 runs (12 atoms, 160 k-points, spin-polarised): 84 s (1 k-point for the optics, 44 empty bands) and 23 min (89 empty bands, k·p interpolation between the k-points) on 16 vCPUs (Intel Xeon).", "Together these used 13 vCPU-hours."]}}